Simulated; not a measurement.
{"formula": "CsK2Hg2Br7", "space_group": "I4/mmm", "property": "relaxed structure and formation energy", "method": {"name": "r²SCAN+rVV10", "program": "dft"}, "notes": ["A learned potential took the relaxation's first steps, and DFT finished it. No distortion of lower symmetry was looked for, except any that an order of spins or orbitals brings, so the crystal may be unstable against one.", "The values with spin–orbit coupling rest on a further run, with no atom moved. All the others leave it out.", "The hull is built from a list of measured and predicted phases of these elements, in the same method. Most of those were relaxed by a learned potential and then loosely by DFT, which in a few left the potential's cell as it was.", "A label such as Br1 counts that element's sites, in the structure's order.", "The formation energy is relative to bcc Cs, bcc K, solid Hg and solid Br₂.", "Our list of phases has no other structure of this formula, so none was compared."], "caution": "Some of these results are doubtful; see the notes after them.", "structure": {"cell": {"a": 5.563, "c": 26.913}, "sites": [["Cs", "2a", 0, 0, 0], ["K", "4e", 0, 0, 0.176], ["Hg", "4e", 0, 0, 0.3952], ["Br", "2b", 0, 0, 0.5], ["Br", "4e", 0, 0, 0.2953], ["Br", "8g", 0, 0.5, 0.0999]], "relaxed_in": "r²SCAN+rVV10", "before_relaxation": {"source": "a calculated one from the Alexandria database", "space_group": "C2/m", "cell": {"a": 8.068, "b": 8.073, "c": 14.272, "beta": 106.41}, "sites": [["Cs", "2a", 0, 0, 0], ["K", "4i", 0.1656, 0, 0.3521], ["Hg", "4i", 0.3963, 0, 0.7909], ["Br", "2b", 0, 0.5, 0], ["Br", "4i", 0.2863, 0, 0.5923], ["Br", "8j", 0.1511, 0.2523, 0.7983]]}}, "values": {"formation_energy_eV_per_atom": -1.257, "energy_above_hull_meV_per_atom": 43, "cohesive_energy_eV_per_atom": 2.46, "band_gap_eV": 0.4, "gap_is_direct": false, "least_direct_gap_eV": 1.29, "density_g_per_cm3": 4.67, "volume_Å3_per_atom": 34.71, "magnetic_order": "none", "formation_energy_with_spin_orbit_eV_per_atom": -1.252, "band_gap_with_spin_orbit_eV": 0.34, "least_direct_gap_with_spin_orbit_eV": 1.15, "dimensions_of_bonding": 3, "is_polar": false, "nearest_neighbours_Å": {"Hg–Br": 2.69, "K–Br": 3.21, "Cs–Br": 3.87}, "neighbours": {"Cs": "12 Br (8 at 3.87 and 4 at 3.93 Å) [CsBr₁₂ cuboctahedron]", "K": "9 Br (1 at 3.21, 4 at 3.46 and 4 at 4.01 Å)", "Hg": "6 Br (1 at 2.69, 4 at 2.78 and 1 at 2.82 Å) [HgBr₆ octahedron]", "Br1": "2 Hg at 2.82 Å (180° apart) and 4 Cs at 3.93 Å", "Br2": "1 Hg at 2.69 Å and 5 K (1 at 3.21 and 4 at 4.01 Å)", "Br3": "2 Hg at 2.78 Å (174° apart), 2 K at 3.46 Å and 2 Cs at 3.87 Å"}, "lowest_mixture_of_other_formulas": [{"formula": "CsHgBr3", "space_group": "C2/c", "share_of_atoms": 0.417, "formation_energy_eV_per_atom": -1.186, "structure_is_from": "the Materials Project"}, {"formula": "K4HgBr6", "space_group": "P4/mnc", "share_of_atoms": 0.306, "formation_energy_eV_per_atom": -1.602, "structure_is_by_analogy": true}, {"formula": "KHgBr3", "space_group": "Pnma", "share_of_atoms": 0.278, "formation_energy_eV_per_atom": -1.136, "structure_is_by_analogy": true}], "energy_above_that_mixture_meV_per_atom": 43}, "notes_on_the_results": {"notes": ["With a gap as narrow as this crystal's, r²SCAN+rVV10 can put the wrong valley lowest, as it does in Ge.", "The crystal's relaxation began in space group C2/m with 12 atoms in the primitive cell, and ended within 0.03 Å of the higher symmetry of space group I4/mmm.", "Through its 6 Br, Hg shares corners with 5 Hg (Hg–Br–Hg 174 to 180°). That count leaves out Cs and K.", "No moments survive from a start with parallel spins.", "The band gap is indirect, from the zone-boundary point k = (0.5, 0.5, 0) to Γ. The least direct gap lies at Γ. Here k is in the reciprocal axes of the conventional cell.", "In r²SCAN+rVV10, a gap as narrow as this crystal's is often half the real one, or less."], "on_the_method": {"known_error": "On compounds with a large volume per atom in our tests, it missed measured formation enthalpies by 0.06 eV per atom and volumes by 1.7% on average. Its competing phases and elements may have used any of our builds. Put on one zero, their energies agreed within 0.13 meV per atom in nine of ten, but about one magnetic run in fifty ended in another state."}}, "run_times": {"relaxation_and_ground_state": ["The learned potential PET-MAD, first guess at the structure, which DFT may not use (12 atoms): 14 s on 4 vCPUs (Intel Xeon).", "r²SCAN+rVV10 single point, 3 runs (12 atoms): from 17 s (48 k-points, light settings) to 41 s (24 k-points, spin-polarised) on 4 vCPUs (Intel Xeon), summing to 82 s.", "r²SCAN+rVV10 single point, 2 runs (12 atoms): 12 s (48 k-points, spin-polarised, light settings) and 18 s (144 k-points) on 16 vCPUs (Intel Xeon).", "r²SCAN+rVV10 relaxation, 2 runs (12 atoms): 19 s (120 k-points, 2 steps) and 54 s (48 k-points, 11 steps) on 16 vCPUs (Intel Xeon).", "r²SCAN+rVV10 single point with band energies, 2 runs (12 atoms, 72 k-points): 16 s (bands at 106 k-points) and 19 s (bands at 15 k-points) on 16 vCPUs (Intel Xeon).", "r²SCAN+rVV10+SOC single point with band energies (12 atoms, 48 k-points, bands at 8 k-points): 8 s on 16 vCPUs (AMD EPYC).", "Together these used 45 vCPU-minutes."]}}